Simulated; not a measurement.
{"formula": "NbCo2", "space_group": "I4_1/amd", "property": "relaxed structure and ground state", "method": {"name": "PBE0", "program": "dft", "in_general": "The crystal is relaxed with density functional theory in a plane-wave PAW code, using PBE0, a hybrid functional with a quarter of exact exchange, with spin. DFT starts from a learned potential's guess (PET-MAD or PET-OMat) where that lies near the starting structure, and from the starting structure too where the guess goes far. A few collinear magnetic orders are tried wherever a moment survives, and the relaxation keeps the starting symmetry unless such an order lowers it. All this is at 0 K, for perfectly ordered crystals, without zero-point energy, spin–orbit coupling, a Hubbard U or long-range dispersion forces. Here r²SCAN relaxes each crystal first and searches its magnetic orders. PBE0 then relaxes it again on a coarser k-mesh, and its energy is corrected to the usual mesh by the change that r²SCAN shows between the two. In HSE06, where we tested it, that leaves an error of about 2 meV per atom in an insulator, and up to 20 in a metal. Where both functionals give a crystal no moments and a gap of over 0.15 eV, and r²SCAN shows that the coarser mesh displaces its structure, that is corrected in the same way.", "caveats": ["In a magnetic alloy or element, PBE0 has several states of the d orbitals, and one of lower symmetry may lie below this one. In our tests in HSE06 one did in four of eight such metals, by 0.04 to 0.21 eV per atom. Opposed spins can themselves lower the symmetry and reach such a state, so the difference between the two orders may be off by as much.", "The hcp Co that was compared keeps the crystal's symmetry. In our tests in HSE06, a state of its d orbitals with lower symmetry lay up to 0.11 eV per atom below that, though still above fcc Co."]}, "notes": ["In a magnetic alloy or element, PBE0 has several states of the d orbitals, and one of lower symmetry may lie below this one. In our tests in HSE06 one did in four of eight such metals, by 0.04 to 0.21 eV per atom. Opposed spins can themselves lower the symmetry and reach such a state, so the difference between the two orders may be off by as much.", "PBE0 began from r²SCAN's result, and ran on a coarser k-mesh. Its energy is corrected to the usual mesh by the change that r²SCAN shows between the two, which in a metal leaves it uncertain by 5 to 20 meV per atom.", "The hcp Co that was compared keeps the crystal's symmetry. In our tests in HSE06, a state of its d orbitals with lower symmetry lay up to 0.11 eV per atom below that, though still above fcc Co."], "structure": {"origin_choice": 2, "cell": {"a": 4.668, "c": 7.56}, "sites": [["Nb", "4a", 0, 0.75, 0.125], ["Co", "8d", 0, 0, 0.5]], "relaxed_in": "PBE0", "starting_structure": "a measured one from the Crystallography Open Database", "before_relaxation": {"space_group": "Fd-3m", "origin_choice": 2, "cell": {"a": 6.774}, "sites": [["Nb", "8a", 0.125, 0.125, 0.125], ["Co", "16d", 0.5, 0.5, 0.5]]}}, "values": {"volume_Å3_per_atom": 13.73, "density_g_per_cm3": 8.5, "formation_energy_eV_per_atom": 0.003, "band_gap_eV": 0.0, "magnetic_order": "antiferromagnetic", "net_spin_moment_μB_per_formula_unit": 0.0, "largest_atomic_spin_moment_μB": 1.97}, "measured": ["Measured at an unlisted temperature, in space group Fd-3m: a = 6.774 Å (Pargeter and Hume-Rothery, Journal of the Less-Common Metals 12, 366, 1967; COD 1525052). The relaxed volume is 6.0% larger. The relaxed crystal is less symmetric than the measured one: its cell's shape differs by strains of up to 9.0%."], "notes_on_the_results": {"notes": ["Relaxed NbCo₂: space group I4_1/amd, 6 atoms in the primitive cell, 13.73 Å³ per atom, 8.50 g/cm³", "The crystal began in space group Fd-3m with 6 atoms in the primitive cell, and lost some of that symmetry.", "Neighbours: Nb has 12 Co (8 at 2.78 and 4 at 3.07 Å) and 4 Nb at 3.00 Å. Co has 6 Co (2 at 2.33 and 4 at 2.51 Å) and 6 Nb (4 at 2.78 and 2 at 3.07 Å) [icosahedron].", "Formation energy: 0.003 eV per atom, from bcc Nb (space group Im-3m) and ferromagnetic fcc Co (space group Fm-3m; PBE0 puts this form 130 meV per atom lower than hcp Co).", "Magnetism: antiferromagnetic, with no net moment. Spins are parallel out to 2.33 Å, and opposed in all of the Co–Co pairs at 2.51 Å. The spins form alternating (001) layers, 1.9 Å apart. The moments within atomic spheres, whose radii are about 0.4 of each atom's shortest bond and so grow with it, are Co ±1.97 μB. r²SCAN searched the magnetic orders from six collinear starts, and its best with opposed spins was then relaxed in PBE0, as were parallel spins. In PBE0 it lies 72 meV per Co below them, give or take 30 on these k-meshes. In r²SCAN itself, the best order with opposed spins lies 67 meV per Co above parallel spins.", "r²SCAN had relaxed the crystal to 12.97 Å³ per atom.", "Band gap (PBE0): none, so it is a metal."]}, "run_times": {"this_calculation": ["r²SCAN single point, 15 runs: from 3 s (6 atoms, 432 k-points, light settings) to 37 s (12 atoms, 784 k-points, spin-polarised) on 4 vCPUs, summing to 3.5 min.", "r²SCAN relaxation, 2 runs (spin-polarised): 6 s (6 atoms, 8×8×8 k-mesh, 5 steps) and 75 s (12 atoms, 256 k-points, 7 steps) on 4 vCPUs.", "r²SCAN relaxation (6 atoms, 8×8×8 k-mesh, spin-polarised, 8 steps): 12 s on 16 vCPUs (AMD EPYC).", "PBE0 single point, 6 runs (6 atoms, 6×6×6 k-mesh, spin-polarised): 63 s to 9.4 min each on 16 vCPUs, summing to 28 min.", "PBE0 relaxation, 2 runs (6 atoms, 6×6×6 k-mesh, spin-polarised): 2.4 min (4 steps) and 7.9 min (5 steps) on 16 vCPUs (AMD EPYC).", "Together these used 11 vCPU-hours."]}}